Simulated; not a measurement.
{"formula": "ScIrGe", "space_group": "Pnma", "property": "electric field gradients and quadrupole couplings", "method": {"name": "r²SCAN", "program": "dft", "known_error": "These runs use's own PAW data, which differ from the ground state's."}, "notes": ["The gradients are for atoms at rest. Vzz is the tensor's principal value of largest size. A coupling is the size of eQVzz/h, for the isotope's tabulated quadrupole moment Q (Stone, IAEA, INDC(NDS)-0833, 2021).", "Spin–orbit coupling is left out, which can move the gradients at and beside Ir. In our tests it moved some heavy elements' by next to nothing, and Bi's in Bi₂Se₃ by over half."], "caution": "Some of these results are doubtful; see the notes after them.", "values": {"sites": {"Sc": {"Vzz_1e21_V_per_m2": -2.12, "asymmetry": 0.04, "isotope": "45Sc", "quadrupole_coupling_size_MHz": 11.3, "highest_NQR_line_MHz": 2.42}, "Ir": {"Vzz_1e21_V_per_m2": -14.0, "asymmetry": 0.66, "Vzz_axis": "at 57° to its shortest bond (to Ge)", "isotope": "191Ir", "quadrupole_coupling_size_MHz": 276, "highest_NQR_line_MHz": 148}, "Ge": {"Vzz_1e21_V_per_m2": 6.43, "asymmetry": 0.23, "isotope": "73Ge", "quadrupole_coupling_size_MHz": 30.5, "highest_NQR_line_MHz": 5.06}}}, "structure": {"cell": {"a": 6.491, "b": 4.131, "c": 7.453}, "sites": [["Sc", "4c", 0.0143, 0.25, 0.1895], ["Ir", "4c", 0.1621, 0.25, 0.5576], ["Ge", "4c", 0.283, 0.25, 0.8785]], "relaxed_in": "r²SCAN", "starting_structure": "a calculated one from the Materials Project"}, "ground_state": {"method": "r²SCAN", "program": "dft", "energy_above_hull_meV_per_atom": 0, "magnetic_order": "none"}, "notes_on_the_results": {"notes": ["By Löwdin's projections in the DFT code, Ir's d orbitals hold 8.09 electrons, and dxy + dx²−y² − (dxz + dyz)/2 − dz² is −0.04, with z along the axis of Vzz. These counts move charge from anions to cations, so they compare only between sites with like neighbours, and to about 0.03 electron. A positive imbalance makes Vzz more positive, but uneven p orbitals, which aren't counted, often outweigh it.", "The gradient at Ir is less sure than the known error says.", "At Sc and Ge, a coarser mesh of k-points may change the gradient by up to a quarter, or by 0.04 × 10²¹ V/m² where it is small."]}, "run_times": {"this_property": ["r²SCAN single point with electric field gradients (12 atoms, 924 k-points): 2.5 min on 4 vCPUs (Intel Xeon).", "r²SCAN single point with electric field gradients on a coarser k-mesh as a check (12 atoms, 450 k-points): 24 s on 4 vCPUs (Intel Xeon).", "r²SCAN single point (12 atoms, 450 k-points): 12 s on 16 vCPUs (AMD EPYC).", "Together these used 15 vCPU-minutes."]}}